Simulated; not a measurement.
{"formula": "ScAl3", "space_group": "Pm-3m", "property": "plasma frequency and Fermi velocity", "method": {"name": "r²SCAN", "program": "The DFT code and BoltzTraP2 26.3.1", "known_error": "In our tests on 28 metals, its plasma frequencies missed the measured ones by 13% in the median and were mostly too high, most of all in the magnets Fe and FeSn, at 1.7 and 2.6 times the measured."}, "notes": ["BoltzTraP2 interpolated the bands from 140 irreducible k-points. The sums over the Fermi surface are at 300 K, without spin–orbit coupling. The plasma frequency is Drude's, unscreened. All electrons are taken to have one mean free path λ, which isn't calculated. Correlations that make electrons heavier are left out."], "caution": "The crystal's structure or ground state is in some doubt; see the notes after the results.", "structure": {"cell": {"a": 4.086}, "sites": [["Sc", "1a", 0, 0, 0], ["Al", "3c", 0, 0.5, 0.5]], "relaxed_in": "r²SCAN", "starting_structure": "a calculated one from the Materials Project"}, "values": {"plasma_frequency_eV": 5.94, "rms_fermi_velocity_1e5_m_per_s": 8.86, "resistivity_times_mean_free_path_1e-16_ohm_m2": 13.2}, "ground_state": {"method": "r²SCAN", "program": "dft", "energy_above_hull_meV_per_atom": 0, "magnetic_order": "none"}, "notes_on_the_results": {"notes": ["The remaining notes are on the crystal's structure and ground state.", "Learned potentials relaxed some other structures of this formula and put them higher, and DFT didn't calculate them, so one may still be lower."]}, "run_times": {"this_property": ["r²SCAN single point with band energies, 3 runs (4 atoms, 686 k-points): from 2 s (bands at 140 k-points) to 6 s (bands at 320 k-points) on 4 vCPUs (AMD EPYC), summing to 11 s.", "BoltzTraP2, band interpolation and Boltzmann transport, 2 runs (4 atoms, 2 bands): 7 s (140 irreducible k-points) and 9 s (55 irreducible k-points) on 4 vCPUs (Intel Xeon).", "Together these used 1.8 vCPU-minutes."]}}